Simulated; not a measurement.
{"formula": "Ba5V5O14", "space_group": "C2/m", "property": "pair of antisites", "of": {"defect": "Ba and V on each other's sites", "charge": 0}, "method": {"name": "r²SCAN+U (U = 1 eV on V) supercell, relaxed in a fixed cell", "program": "dft", "known_error": "It wasn't checked against measurement; in seven tests a larger cell changed it by up to 0.34 eV, and may change it by more where the two atoms aren't neighbours or leave their sites."}, "notes": ["Those differ slightly, which adds to the error of any difference between the runs, and can by itself fail a check.", "Only the neutral defect was calculated, though in a crystal with a gap a charged one may cost less.", "An element's sites are numbered in the order in which the structure lists them.", "The remaining notes are on the crystal's structure and ground state.", "In our tests on oxides, the gap in r²SCAN with a U missed measured ones by 0.5 eV on average, and was about as often too wide as too narrow.", "r²SCAN+U can choose the wrong magnetic order, or give one to a crystal that really has none.", "With a U, an order of the d orbitals can distort a crystal far more than it really does."], "caution": "The crystal's structure or ground state is in some doubt; see the notes after the results.", "values": {"energy_to_exchange_two_nearby_atoms_eV": null}, "structure": {"cell": {"a": 10.06, "b": 5.773, "c": 12.056, "beta": 90.17}, "sites": [["Ba", "2a", 0, 0, 0], ["Ba", "4i", 0.3331, 0, 0.5701], ["Ba", "4i", 0.3337, 0, 0.2395], ["V", "2c", 0, 0, 0.5], ["V", "4i", 0.0019, 0, 0.2873], ["V", "4i", 0.3324, 0, 0.8689], ["O", "4i", 0.1545, 0, 0.3963], ["O", "4i", 0.1696, 0, 0.816], ["O", "4i", 0.3332, 0, 0.0091], ["O", "8j", 0.0761, 0.2268, 0.6016], ["O", "8j", 0.0861, 0.2554, 0.1839]], "relaxed_in": "r²SCAN+U (U = 1 eV on V)", "starting_structure": "a calculated one from the Materials Project"}, "ground_state": {"method": "r²SCAN+U", "program": "dft", "energy_above_hull_meV_per_atom": 3, "magnetic_order": "ferromagnetic", "kind_of_order_is_decided_in_this_method": false}, "notes_on_the_results": {"notes": ["Its energy isn't settled. It changes how the orbitals are filled over 5.2 Å away, so the supercell has left the crystal's state. In a supercell of 72 atoms that repeats every 10.0 Å, the calculation gave 4.36 eV for the exchange of Ba3–V3 (3.61 Å). The swap is set against the supercell relaxed without it, which lies 0.16 eV under the undistorted crystal. The cell's net moment changed by −6.00 μB. A lone swap's energy in this crystal may be very different, so nothing here counts as a value. A learned potential (PET-OMat) finds the crystal itself ready to distort, as DFT does, so DFT started from the undistorted crystal. Other minima weren't looked for, and one may be lower.", "The remaining notes are on the crystal's structure and ground state.", "The crystal's structure is within 0.1 Å of space group P-3m1.", "The crystal's relaxation began in space group P-3m1 with 24 atoms in the primitive cell, and didn't keep that symmetry.", "The lowest calculated mixture of competing phases rests on the fitted energy of V, with which that metal's compounds are usually off by 0.1 eV for each of its atoms, and seldom by over 0.3. Alloys and other metal-rich compounds of V are left out in r²SCAN+U, and one of them might lower the mixture.", "The magnetic order is undecided, since the lowest states are too close to rank with confidence."]}, "run_times": {"this_property": ["The learned potential PET-OMat, relaxations of a supercell with an antisite pair, 2 runs (72 atoms): 60 s (2 defect positions) and 92 s (12 defect positions) on 16 vCPUs (AMD EPYC).", "r²SCAN+U relaxation in a fixed cell, 17 runs (72 atoms, 12 k-points, spin-polarised): from 76 s (6 steps) to 25 min (55 steps) on 16 vCPUs, summing to 2.8 h.", "r²SCAN+U single point, 18 runs (spin-polarised): from 12 s (24 atoms, 36 k-points) to 6.1 min (72 atoms, 45 k-points) on 16 vCPUs, summing to 34 min.", "r²SCAN+U single point (72 atoms, 12 k-points, spin-polarised): 4.1 min on 16 vCPUs (AMD EPYC).", "r²SCAN+U relaxation in a fixed cell (72 atoms, 12 k-points, spin-polarised, 7 steps): 14 min on 16 vCPUs (AMD EPYC).", "Together these used 59 vCPU-hours.", "Its runs, timed or not, include those on the perfect crystal."]}}